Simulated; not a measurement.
{"defect": "a vacancy of O", "passivant": "2 F", "place": "0.4 Å into the amorphous Al₂O₃ from interface 1, amorphous In₃GaZn₂O₈ under amorphous Al₂O₃", "stack": "amorphous Al₂O₃ on amorphous In₃GaZn₂O₈", "series": ["the passivants of one O vacancy (at O134, a vacancy of O) in a stack of amorphous Al₂O₃ on amorphous In₃GaZn₂O₈, by the passivant", "2 F at the O vacancy of amorphous Al₂O₃ in a stack of amorphous Al₂O₃ on amorphous In₃GaZn₂O₈, by its depth at interface 1, amorphous In₃GaZn₂O₈ under amorphous Al₂O₃", "2 F, at the vacancy that O134 leaves in a stack of amorphous Al₂O₃ on amorphous InGa₃Zn₂O₈, and in stacks made from the same glass, by the channel's share of In among In and Ga"], "model": "The clean cell has 270 atoms and is 11.0 × 11.0 Å in the plane. It repeats 15 Å of amorphous In₃GaZn₂O₈ and 12 Å of amorphous Al₂O₃, with no vacuum. The periodic stack has 15 Å of amorphous In₃GaZn₂O₈ and 12 Å of amorphous Al₂O₃, with two abrupt interfaces and no hydrogen. Both glasses were melted and quenched together, with walls to keep their cations from mixing, on the learned potential NEP89, and then annealed on the learned potential PET-MAD, while a restraint kept the layers from polarising along the normal. This one was chosen from 8 that r²SCAN relaxed, by their energies, gaps, built-in fields and odd coordinations. It was quenched as InGaZnO₄, and In then replaced half of the Ga, evenly in depth and on the sites with more neighbours. r²SCAN aged it by keeping whichever of 882 local disturbances lowered it, and relaxed its atoms and its period at a fixed area. The glass rearranged on that replacement, with atoms moving by up to 2.1 Å, so a site may have other neighbours than in the InGaZnO₄ stack. It is one model of many possible local structures.", "method": "Plane-wave PAW DFT in our DFT code, with waves that fade out about a cutoff of 510 eV and end at 561, the one k-point (¼, ¼, ¼) and 0.01 eV of Gaussian smearing. The meta-GGA r²SCAN and the screened hybrid HSE06 each relaxed all the atoms, at a fixed lattice. The learned potential PET-MAD, which knows no charge, relaxed 52 starts of the bare defect and 56 with the passivant, and proposed their forms. Rough neutral single points, and then the relaxed states' orbitals, suggested which charges could be stable with the Fermi level between about -0.1 and 3.9 eV on HSE06's scale below. No charge past ±4 was tried, nor past ±2 in a cell that differs from the clean one only by an O atom or an added H. r²SCAN relaxed the likeliest forms, and any that were built by rule, with the charge +2, +1 or 0 when bare and 0 with the passivant. In each charge that the bare defect or the passivated one held, it also relaxed any new form among the lowest two that another learned potential found from those forms and 32 or more distortions. For the bare and the passivated defect that search had two rounds, whose starts and forms are counted together, repeats included. The second had more and other distortions, and handed up to twice as many forms to r²SCAN. HSE06 relaxed the lowest of them, and further starts. Each charge's lowest state was then solved again with a free spin and a search for lower electronic states. A charge counts only if it stays at the defect, and its periodic images are removed by this study's own solution of Komsa and Pasquarello's model for layered dielectrics. The single points are only of the charges that HSE06 holds. So small a cell can't show a shallow level. A layer's band edges are calculated apart, in the same functional on a k-mesh, and lined up by the potential at its inner atoms. They are the bulk material's, and lack a thin layer's confinement, though a monolayer's are those of the lone sheet. A crystal's have r²SCAN's shift from spin–orbit coupling, which nothing else has, and a glass's lie in the tails of its bands. No energy has vibrations or temperature.", "known_errors": "Against 10 measured activation energies of H₂'s reaction with dangling bonds and of the H's loss, with zero-point terms, HSE06 was 0.35 eV off on average (16% of their size). That missed our marks, but beat predicting no change between like cases. The others' mean misses were: HISS 0.36 eV (17%), r²SCAN 0.39 eV (18%). At the Si and Ge of a channel, its barriers counted from H₂ in the gas were on average 0.33 eV too low (21%), and its energies to free an H atom 0.48 eV too high (18%). Some of the measured barriers count from H₂ dissolved in the oxide, which could move that first error by 0.1 eV (6%) either way. Those are all in Si, SiGe, SiC or SiO₂, and no other material's, passivant's or step's energy was checked. r²SCAN's anharmonic X–H stretches were on average 2.6% from 12 measured ones, some of them on free surfaces. That failed our check, as it did no better between like cases than predicting no change. Against 10 measured levels of dangling bonds at Si and SiC under SiO₂, HSE06 was 0.58 eV off on average (28% of the gap). That failed our check, as it did no better between like cases than predicting no change. On Si its +1/0 levels were on average 0.31 eV too low (28%), and its 0/−1 levels 0.13 eV too high (12%). On SiC those of a C adatom over a second-layer C, which may not be the measured centre, were 2.01 eV too high (62%). Against 46 measured levels of main-group defects in bulk crystals, placed in the middle of such stacks' channels, HSE06 gave a value for 43, and was 0.13 eV off on average (7% of the gap). That missed our marks, but beat predicting no change between like cases. Against 24 measured levels of transition metals placed likewise, HSE06 was 0.18 eV off on average (13% of the gap). That passed our check. Against 9 measured levels in insulators, which are less surely assigned, HSE06 gave a value for 7, and was 0.54 eV off on average (8% of the insulator's calculated gap), mostly too low. That missed our marks, but beat predicting no change between like cases. Against 36 measured valence offsets at insulators, HSE06 was 0.73 eV off on average (36% of their size), mostly too low. That missed our marks, but beat predicting no change between like cases. HSE06's isotropic hyperfine couplings were a median of 22% from 9 measured ones. That missed our marks, but beat predicting no change between like cases. A 4×4 k-mesh moved r²SCAN's formation energies of seven defects by up to 0.03 eV (about 1%) in a stack on Si that is 12 Å wide, and a Si vacancy's by 0.18 eV (about 5%) in one of 11 Å. The search for forms had one round unless the method says two, and it can miss a lower one, above all in a glass. After one round, a harder search put some charge over 0.1 eV lower in r²SCAN in 18 of 70 random defects, by 0.55 eV on average (19% of those formation energies) and up to 1.3. After two, a third round did so in 8 of 50 others, by 0.47 eV on average (23% of those formation energies) and up to 1.0. A state with fewer than two unpaired electrons had our DFT code's light search for lower electronic states, and its standard one lowered none of 180 such states. In 139 defects, VASP's r²SCAN levels on the same structures differed by 0.02 eV on average (0.8% of the first layer's HSE06 gap). In 73 cases drawn at random, a wider search from another seed found a passivated form over 0.1 eV lower in r²SCAN for 21, by up to 3.44 eV (74% of its binding energy). In 69 cases, VASP's r²SCAN binding energy on the same structures differed by 0.03 eV on average (0.5%).", "notes": ["The lone interstitial: In HSE06's charge −1 it brings the new bonds Al154–F271, Al161–F271 and Al170–O222.", "In HSE06 the valence band of amorphous Al₂O₃ reaches into the gap of amorphous In₃GaZn₂O₈, to 0.15 eV, so a level or a Fermi level under that lies in that band.", "Bare: No vacancy was annealed. An ionic glass can close up around an ionised one, so charge +2 may reach lower forms, which would raise its levels. In two bulk cells of amorphous IGZO, anneals gained 0.5 to 0.9 eV, though much of that may have been the glass's own ageing.", "Bare: The defect may have further levels in its own layer's wider gap, since a charge whose orbital lies in the bands of amorphous In₃GaZn₂O₈ can't be kept on it here.", "Bare: At a level outside the gap of amorphous In₃GaZn₂O₈, one of the two charges would in time give its carrier to those bands. It stays at the defect here, since this thin cell's gap is wider or its own atoms hold it.", "With the passivant: No other charge was run, as no form had an orbital at the defect that could take one in that range. This cell can't show a shallow level.", "With the passivant: The defect may have further levels in its own layer's wider gap, since a charge whose orbital lies in the bands of amorphous In₃GaZn₂O₈ can't be kept on it here.", "Bare: In a separate study of the same states, a cell of twice the area moved HSE06's level +2/+1 by -0.23 eV (10% of the gap). So the levels aren't converged to better than that."], "conventions": "Edges, levels and orbitals count from each functional's own valence edge of amorphous In₃GaZn₂O₈, where that layer comes nearest to the bare defect, though a lone interstitial inside that layer counts from the edge at its own place. A built-in field makes that edge vary with depth, which moves any energy that changes the charge. A binding energy is what it takes to remove the passivant, and a reaction energy is negative where passivation gives energy off. An energy at an edge or at mid-gap has the Fermi level there in amorphous In₃GaZn₂O₈, and each defect in its lowest held charge. Atoms keep their numbers in the clean stack, added ones follow those, and z runs across the layers. Each near atom is at its periodic image nearest the defect, so a bond may cross the cell's edge. An IAO charge is an atom's charge in our DFT code's intrinsic atomic orbitals.", "band_edges_eV": {"HSE06": {"amorphous In₃GaZn₂O₈": {"valence": 0.0, "conduction": 2.26}, "amorphous Al₂O₃": {"valence": 0.15, "conduction": 5.59}}, "HISS": {"amorphous In₃GaZn₂O₈": {"valence": 0.0, "conduction": 3.19}, "amorphous Al₂O₃": {"valence": 0.07, "conduction": 6.57}}, "TASK": {"amorphous In₃GaZn₂O₈": {"valence": 0.0, "conduction": 2.07}, "amorphous Al₂O₃": {"valence": 0.04, "conduction": 6.15}}, "r²SCAN": {"amorphous In₃GaZn₂O₈": {"valence": 0.0, "conduction": 1.18}, "amorphous Al₂O₃": {"valence": 0.14, "conduction": 4.51}}}, "binding_energy_eV": {"against 2 free F atoms": {"with both in charge 0": {"HSE06": 11.2, "HISS": 11.42, "r²SCAN": 11.96}, "at the valence edge": {"HSE06": 3.34, "r²SCAN": 5.85}, "at mid-gap": {"HSE06": 5.6, "HISS": 5.58, "r²SCAN": 7.03}, "at the conduction edge": {"HSE06": 7.87, "HISS": 8.77, "r²SCAN": 8.21}}}, "reaction_energy_at_mid-gap_eV": {"exchanging atoms with F₂ molecules": {"HSE06": -4.05, "HISS": -4.29, "r²SCAN": -5.32}}, "effect on the gap of amorphous In₃GaZn₂O₈": {"bare, it has the charge +2 across the gap, as a fixed charge or an ionised donor; with the passivant, it is neutral across the gap": ["HSE06", "HISS", "r²SCAN"]}, "lowest_held_charges_as_the_Fermi_level_rises_through_that_gap": {"bare": {"HSE06": ["+2"], "HISS": ["+2"], "TASK": ["+2"], "r²SCAN": ["+2"]}, "passivated": {"HSE06": ["0"], "HISS": ["0"], "r²SCAN": ["0"]}}, "charge_transition_levels_eV": {"bare": {"+2/0": {"HSE06": 3.93, "HISS": 4.51, "TASK": 3.31, "r²SCAN": 3.06}, "+1/0, which are never the lowest together in HSE06": {"HSE06": 2.82, "HISS": 3.44, "TASK": 2.08}}, "passivated": "No deep level was found."}, "agreement_of_the_functionals": {"spread_of_the_binding_energy_at_mid-gap": "1.45 eV, or 26% of HSE06's binding energy", "all_give_the_reaction_with_the_elements_one_sign": true, "all_give_one_effect_on_the_gap": true}, "bare_at_mid-gap_in_HSE06": [{"charge": "+2", "net_spin_moment_mu_B": 0, "atoms": [{"atom": "Al149", "bonds_angstrom": {"O204": 1.699, "O105": 1.704, "O130": 1.744, "O246": 1.783}, "bond_angles_degrees": [99.4, 103.0, 107.1, 111.5, 113.5, 120.9], "iao_charge": 1.29, "iao_charge_in_the_clean_stack": 1.31}, {"atom": "Al182", "bonds_angstrom": {"O210": 1.758, "O113": 1.819, "O62": 1.842, "O115": 1.908, "O98": 2.135}, "iao_charge": 1.36, "iao_charge_in_the_clean_stack": 1.36}, {"atom": "Al179", "bonds_angstrom": {"O112": 1.733, "O216": 1.786, "O106": 1.79, "O62": 1.791}, "bond_angles_degrees": [92.5, 99.2, 105.7, 115.9, 117.2, 124.3], "iao_charge": 1.29, "iao_charge_in_the_clean_stack": 1.27}, {"atom": "In40", "bonds_angstrom": {"O78": 2.043, "O90": 2.06, "O130": 2.098, "O103": 2.116, "O246": 2.345}, "iao_charge": 1.25, "iao_charge_in_the_clean_stack": 1.28}, {"atom": "O105", "bonds_angstrom": {"Al149": 1.704, "Al169": 1.743, "Al153": 1.956}, "bond_angles_degrees": [94.7, 120.9, 143.8], "iao_charge": -0.92, "iao_charge_in_the_clean_stack": -0.91}, {"atom": "Zn47", "bonds_angstrom": {"O246": 1.947, "O216": 1.973, "O226": 1.999, "O268": 2.119}, "bond_angles_degrees": [76.8, 95.6, 103.7, 111.8, 131.5, 141.3], "iao_charge": 1.55, "iao_charge_in_the_clean_stack": 1.53}, {"atom": "O240", "bonds_angstrom": {"Al164": 1.753, "Al153": 1.823, "Al172": 1.916}, "bond_angles_degrees": [96.2, 125.2, 126.4], "iao_charge": -0.91, "iao_charge_in_the_clean_stack": -0.94}], "distances_across_the_defect_angstrom": {"Al182–Al179": 3.41, "Al149–Al179": 4.9, "Al149–Al182": 5.16}, "new_bonds_angstrom": {"Ga18–O129": 2.12, "Zn47–O268": 2.12, "O98–Al182": 2.14, "O105–Al153": 1.96, "O115–Al182": 1.91, "Al149–O246": 1.78}, "broken_bonds_angstrom": {"In40–O105": 3.56, "Zn47–O240": 3.02}, "largest_move_of_a_host_atom_angstrom": {"within 5 Å": 1.26, "beyond": 0.75}, "included_correction_for_periodic_images_eV": 0.23}], "passivated_in_HSE06": [{"charge": "0", "net_spin_moment_mu_B": 0, "atoms": [{"atom": "F271", "bonds_angstrom": {"Al182": 1.851, "Al169": 1.884}, "bond_angles_degrees": [100.3], "iao_charge": -0.51}, {"atom": "F272", "bonds_angstrom": {"Al179": 1.933, "Al171": 1.946}, "bond_angles_degrees": [146.1], "iao_charge": -0.5}, {"atom": "Al149", "bonds_angstrom": {"O105": 1.699, "O204": 1.703, "O130": 1.751, "O246": 1.809}, "bond_angles_degrees": [97.6, 98.7, 111.3, 114.5, 114.6, 117.7], "iao_charge": 1.29, "iao_charge_in_the_clean_stack": 1.31}, {"atom": "Al182", "bonds_angstrom": {"O113": 1.806, "O210": 1.807, "F271": 1.851, "O62": 1.852, "O115": 2.133}, "iao_charge": 1.37, "iao_charge_in_the_clean_stack": 1.36}, {"atom": "Al179", "bonds_angstrom": {"O112": 1.776, "O62": 1.842, "O106": 1.849, "O216": 1.887, "F272": 1.933}, "iao_charge": 1.3, "iao_charge_in_the_clean_stack": 1.27}, {"atom": "In40", "bonds_angstrom": {"O78": 2.048, "O130": 2.076, "O90": 2.081, "O103": 2.108, "O246": 2.361}, "iao_charge": 1.25, "iao_charge_in_the_clean_stack": 1.28}, {"atom": "O105", "bonds_angstrom": {"Al149": 1.699, "Al169": 1.808, "Al153": 1.912}, "bond_angles_degrees": [93.3, 121.5, 133.7], "iao_charge": -0.93, "iao_charge_in_the_clean_stack": -0.91}, {"atom": "Zn47", "bonds_angstrom": {"O246": 1.973, "O226": 1.989, "O216": 1.991, "O268": 2.185}, "bond_angles_degrees": [75.6, 95.8, 103.8, 111.5, 129.9, 144.2], "iao_charge": 1.55, "iao_charge_in_the_clean_stack": 1.53}], "distances_across_the_defect_angstrom": {"Al182–Al179": 3.18, "Al149–Al182": 4.77, "Al149–Al179": 4.78}, "new_bonds_angstrom": {"In38–O138": 2.48, "Zn47–O268": 2.18, "O105–Al153": 1.91, "O115–Al182": 2.13, "Al149–O246": 1.81, "Al169–F271": 1.88, "Al171–F272": 1.95, "Al179–F272": 1.93, "Al182–F271": 1.85}, "broken_bonds_angstrom": {"In40–O105": 3.45, "Zn47–O240": 2.91}, "largest_move_of_a_host_atom_angstrom": {"within 5 Å": 1.33, "beyond": 0.65}, "included_correction_for_periodic_images_eV": -0.05, "near_atoms_angstrom": {"F272": [-0.47, -0.97, 0.36], "F271": [0.49, 1.13, -0.26], "Al182": [-0.64, 1.72, 1.08], "Al179": [-2.01, -0.52, -0.73], "O62": [-2.16, 1.01, 0.28], "Al171": [0.25, -1.09, 2.16], "O210": [-0.63, 0.52, 2.43], "O112": [-1.35, -0.1, -2.33], "O82": [2.04, -0.41, 1.94], "Al169": [2.04, 2.13, 0.15], "O130": [1.62, -0.39, -2.61], "Al149": [2.74, -0.67, -1.29], "O105": [3.03, 0.69, -0.31], "O113": [0.8, 2.8, 1.27], "O106": [-1.99, -2.36, -0.85], "O204": [2.53, -2.07, -0.36], "O229": [0.9, -2.72, 1.64], "In25": [-0.42, -3.45, 0.09], "O84": [-0.92, 3.04, -1.59], "O205": [-1.48, -1.8, 2.73], "O216": [-3.88, -0.62, -0.94], "O119": [2.01, 3.3, -1.29], "Al153": [3.79, 0.52, 1.43], "O115": [-1.45, 3.66, 1.43], "In40": [3.0, 0.63, -3.77], "O246": [4.28, -0.62, -2.23], "Zn47": [5.42, 0.41, -0.98], "O90": [2.18, 2.34, -4.63], "O226": [-5.45, 1.1, 0.87], "O268": [5.08, 2.56, -1.18], "O78": [3.47, -1.06, -4.83], "O103": [4.83, 1.61, -4.16]}}], "higher_forms_with_the_passivant": {"charge 0": {"r²SCAN": [{"eV_higher": 0.04, "net_spin_moment_mu_B": 0, "new_bonds_angstrom": {"O105–Al153": 1.95, "O115–Al182": 2.07, "Al149–F271": 1.89, "Al149–F272": 1.87, "Al170–O222": 2.28, "Al171–F272": 1.98, "Al182–F271": 1.85}, "broken_bonds_angstrom": {"In40–O105": 3.11, "O97–Al187": 2.54, "Al165–O222": 2.75}}, {"eV_higher": 0.39, "net_spin_moment_mu_B": 0, "new_bonds_angstrom": {"O115–Al182": 1.93, "Al146–F272": 1.91, "Al149–F271": 1.75, "Al179–F271": 2.18, "Al182–F272": 1.99}}]}}, "run_times": ["r²SCAN relaxation in our DFT code, 39 runs (269 to 271 atoms): 64 to 726 s each on 16 vCPUs (AMD EPYC, Intel Xeon).", "search of the defect's forms with the learned potential PET-MAD, 6 runs (269 to 271 atoms): 215 to 633 s each on 16 vCPUs (AMD EPYC, Intel Xeon).", "r²SCAN single point with a search for lower states in our DFT code, 5 runs (269 to 271 atoms): 129 to 232 s each on 16 vCPUs (AMD EPYC, Intel Xeon).", "r²SCAN rough single points on the proposed forms in our DFT code, 18 runs (269 to 271 atoms): 29 to 188 s each on 16 vCPUs (AMD EPYC, Intel Xeon).", "relaxations with a learned potential, and not DFT, 8 runs (269 to 271 atoms): 9 to 20 s each on one shared H100.", "HSE06 relaxation in our DFT code, 3 runs (270 to 271 atoms): 26 to 32 s each on one H200.", "HSE06 single point with a search for lower states in our DFT code (270 atoms): 598 s on 32 vCPUs (AMD EPYC).", "HSE06 relaxation in our DFT code, 3 runs (269 to 271 atoms): 261 to 464 s each on 16 vCPUs (AMD EPYC).", "HSE06 relaxation in our DFT code (269 atoms): 32 s on one H100.", "HSE06 single point with a search for lower states in our DFT code, 4 runs (269 to 271 atoms): 35 to 43 s each on one H200.", "HSE06 single point with a search for lower states in our DFT code (269 atoms): 44 s on one H100.", "HISS single point with a search for lower states in our DFT code, 4 runs (269 to 271 atoms): 59 to 100 s each on one H200.", "HISS single point with a search for lower states in our DFT code (270 atoms): 909 s on 32 vCPUs (Intel Xeon).", "TASK single point with a search for lower states in our DFT code, 4 runs (269 to 270 atoms): 136 to 293 s each on 16 vCPUs (AMD EPYC)."]}